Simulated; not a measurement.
{"formula": "Ca7CoN6", "space_group": "Pbcn", "property": "effective masses", "method": {"name": "r²SCAN without spin–orbit coupling or phonons, as the bare bands' conductivity masses, averaged over each edge's carriers at 300 K", "program": "The DFT code and BoltzTraP2 26.3.1"}, "notes": ["A carrier's mass is the harmonic mean over directions.", "The distance to the next band is the least at one k-point, among the states within 0.1 eV of the edge.", "The moments are held in their order, which a real crystal may have lost at 300 K. Another order, even of nearly the same energy, can halve or double a heavy mass.", "Values are capped at 50 mₑ. A heavier mass is only rough, and the interpolation's noise can make it far too light.", "Coordinates of k are in the reciprocal axes of the conventional cell.", "The remaining notes are on the crystal's structure and ground state.", "r²SCAN can choose the wrong magnetic order, or give one to a crystal that really has none."], "caution": "Some of these results are doubtful; see the notes after them.", "structure": {"cell": {"a": 10.787, "b": 6.153, "c": 12.994}, "sites": [["Ca", "4c", 0, 0.0643, 0.25], ["Ca", "8d", 0.039, 0.2298, 0.5262], ["Ca", "8d", 0.1997, 0.3975, 0.1189], ["Ca", "8d", 0.2284, 0.3581, 0.8739], ["Co", "4c", 0, 0.5721, 0.25], ["N", "8d", 0.0482, 0.3923, 0.3602], ["N", "8d", 0.1342, 0.2473, 0.7095], ["N", "8d", 0.1663, 0.0962, 0.9963]], "relaxed_in": "r²SCAN", "starting_structure": "a calculated one from the Materials Project"}, "values": {"electron_mass_mₑ": 5.2, "electron_masses_by_direction_mₑ": {"along b": 2.8, "along c": 4.7, "along a": "over 50"}, "electron_density_of_states_mass_mₑ": 4.9, "effective_density_of_conduction_states_at_300_K_per_cm3": 2.7e+20, "conduction_bottom_at": "Γ", "distance_to_the_next_conduction_band_of_its_spin_eV": 0.0, "hole_mass_mₑ": 8.9, "hole_masses_by_direction_mₑ": {"along c": 3.5, "along a": 26, "along b": "over 50"}, "hole_density_of_states_mass_mₑ": 11, "effective_density_of_valence_states_at_300_K_per_cm3": 9.3e+20, "valence_top_at": "near k = (0, 0.21, 0)", "distance_to_the_next_valence_band_of_its_spin_eV": 0.0}, "ground_state": {"method": "r²SCAN", "program": "dft", "energy_above_hull_meV_per_atom": 74, "magnetic_order": "antiferromagnetic"}, "notes_on_the_results": {"notes": ["Electrons, whose edge lies at Γ: 2.84 mₑ along b, 4.66 along c and 200 along a, with a harmonic mean of 5.25. Their density-of-states mass, with all bands and valleys, is 4.90 mₑ. At the edge's own wavevector, the next band of its spin lies 0.09 eV higher. Among the states within 0.1 eV of the edge, that vertical distance falls to zero.", "The valence band comes within 0.02 eV of its top at Γ too.", "Holes, whose edge lies at a point near k = (0, 0.21, 0): 3.51 mₑ along c, 25.5 along a and 82 along b, with a harmonic mean of 8.93. Their band comes within 0.02 eV of that edge at Γ, where the gap counts as direct. Their density-of-states mass, with all bands and valleys, is 11.1 mₑ. At the edge's own wavevector, the next band of its spin lies 0.16 eV lower. Among the states within 0.1 eV of the edge, that vertical distance falls to zero.", "The gap of these bands, 0.67 eV, is well under HSE06's, 2.00, but HSE06 can overstate the gaps of such compounds, so either may be the nearer.", "The remaining notes are on the crystal's structure and ground state.", "Without a U, the gap in r²SCAN of a compound with moments on an open d shell can be several times too narrow."], "on_the_method": {"known_error": "We have no test on magnets or on bands as narrow as its electrons' and holes', whose masses depend strongly on the functional, and whose real carriers often hop as small polarons."}}, "run_times": {"this_property": ["r²SCAN single point with band energies, 9 runs (56 atoms, 54 k-points, spin-polarised): from 51 s (bands at 1 k-point) to 5.8 min (bands at 258 k-points) on 16 vCPUs (AMD EPYC), summing to 29 min.", "BoltzTraP2, band interpolation and Boltzmann transport (56 atoms, 20 bands, 419 irreducible k-points): 9 s on 4 vCPUs (Intel Xeon).", "Together these used 7.6 vCPU-hours."]}}